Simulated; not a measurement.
{"formula": "Ba3Nb2O2(PO4)4", "space_group": "P-1", "property": "electronic permittivity and Born charges", "method": {"name": "HSE06 perturbation theory, with the ions held, on the structure from r²SCAN", "program": "dft", "known_error": "In our tests of HSE06 on 19 crystals without moments, the electronic permittivity was typically 2% from the measured one, and at worst 35% too low."}, "notes": ["The indices and the reflectance, at normal incidence, hold well below the gap and above the vibrations, and the polarisability is by Clausius and Mossotti's relation. A single permittivity is a mean over directions, and the single index and the reflectance follow from the mean electronic permittivity. The principal indices are listed lowest first, and the birefringence is their spread.", "Tensors have x along a and y in the plane of a and b, and a Born tensor is that of the atom at its site's listed position, with a row for each direction of the field. An element's sites are numbered in the structure's order.", "The structure's stability wasn't tested in HSE06.", "The remaining notes are on the crystal's structure and ground state.", "In a wide-gap oxide of Ti, V, Nb, Ta, Mo or W, the gap in r²SCAN is typically 0 to 15% below the measured edge of absorption, by our tests."], "values": {"electronic_permittivity": 2.87, "refractive_index": 1.7, "principal_refractive_indices": [1.679, 1.694, 1.712], "birefringence": 0.033, "reflectance_below_the_gap": 0.067, "electronic_polarisability_Å3_per_formula_unit": 37.7, "electronic_permittivity_tensor": [[2.88, 0.03, 0], [0.03, 2.9, -0.03], [0, -0.03, 2.83]], "born_charges_e": [{"site": "Ba1", "mean": 2.75, "tensor": [[2.45, 0.03, -0.02], [-0.15, 3.14, 0.43], [-0.1, 0.15, 2.66]]}, {"site": "Ba2", "mean": 2.69, "tensor": [[2.28, 0.14, 0.03], [0.02, 2.92, 0.11], [0, 0.06, 2.87]]}, {"site": "Nb", "mean": 5.59, "tensor": [[6.2, -0.59, -0.73], [0.63, 5.36, -0.59], [-0.07, -0.04, 5.21]]}, {"site": "P1", "mean": 4.04, "tensor": [[4.36, 0.42, 0.49], [-0.26, 3.83, -0.16], [-0.02, -0.65, 3.92]]}, {"site": "P2", "mean": 3.81, "tensor": [[4.24, 0.39, 0.56], [-0.29, 4.02, -0.28], [0.04, -0.21, 3.16]]}, {"site": "O1", "mean": -1.75, "tensor": [[-1.64, 0.13, 0.16], [0.31, -1.84, -0.46], [0.25, -0.26, -1.76]]}, {"site": "O2", "mean": -2.15, "tensor": [[-2.79, 1.35, -0.51], [1.09, -2.48, 0.02], [-0.4, 0.03, -1.19]]}, {"site": "O3", "mean": -2.1, "tensor": [[-2.91, -1.54, 0.65], [-1.28, -2.13, 0.52], [0.71, 0.64, -1.27]]}, {"site": "O4", "mean": -1.73, "tensor": [[-1.31, -0.11, -0.09], [0, -1.85, 0.39], [-0.08, 0.19, -2.02]]}, {"site": "O5", "mean": -1.68, "tensor": [[-1.02, -0.06, -0.15], [-0.14, -1.24, -0.26], [-0.16, -0.36, -2.79]]}, {"site": "O6", "mean": -2.01, "tensor": [[-1.16, -0.01, -0.19], [0.05, -1.61, 0.3], [-0.17, 0.12, -3.26]]}, {"site": "O7", "mean": -2.16, "tensor": [[-2.96, -1.63, 0.33], [-1.44, -2.34, 0.38], [0.26, 0.29, -1.2]]}, {"site": "O8", "mean": -2.17, "tensor": [[-2.97, 1.39, -0.74], [1.02, -2.24, 0.24], [-0.62, 0.32, -1.31]]}, {"site": "O9", "mean": -1.75, "tensor": [[-1.56, 0.11, 0.2], [0.36, -1.97, -0.43], [0.3, -0.21, -1.7]]}]}, "structure": {"cell": {"a": 4.943, "b": 8.986, "c": 9.564, "alpha": 87.42, "beta": 79.97, "gamma": 78.92}, "sites": [["Ba", "1a", 0, 0, 0], ["Ba", "2i", 0.5056, 0.7706, 0.4067], ["Nb", "2i", 0.2339, 0.6162, 0.7714], ["P", "2i", 0.2034, 0.6306, 0.1396], ["P", "2i", 0.3188, 0.1232, 0.2793], ["O", "2i", 0.034, 0.7525, 0.2406], ["O", "2i", 0.0462, 0.1871, 0.2169], ["O", "2i", 0.0652, 0.4902, 0.1396], ["O", "2i", 0.249, 0.0676, 0.4304], ["O", "2i", 0.232, 0.5691, 0.5956], ["O", "2i", 0.2558, 0.6919, 0.9878], ["O", "2i", 0.4677, 0.2608, 0.2865], ["O", "2i", 0.4881, 0.5718, 0.1913], ["O", "2i", 0.4935, 0.0011, 0.1797]], "relaxed_in": "r²SCAN", "starting_structure": "a measured one from the Crystallography Open Database"}, "ground_state": {"method": "r²SCAN", "program": "dft", "energy_above_hull_meV_per_atom": 0, "magnetic_order": "none"}, "run_times": {"this_property": ["HSE06 single point (27 atoms, 8 k-points): 18 s on 16 vCPUs (AMD EPYC).", "HSE06 DFPT permittivity and Born charges with their ground state (27 atoms, 8 k-points): 8.0 min on 16 vCPUs (AMD EPYC).", "Together these used 2.2 vCPU-hours."]}}